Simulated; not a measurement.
{"formula": "Ge2TaNbS4", "space_group": "P-6m2", "property": "band gap", "method": {"name": "HSE06, without phonons or spin–orbit coupling, but for the values that name the coupling", "program": "dft", "known_error": "In our tests HSE06 closed several narrow gaps, of up to 0.3 eV, and an optical one of 0.75 eV. A zero can also be false where the real crystal has a lower symmetry."}, "notes": ["The calculation keeps the crystal's symmetry, so it could miss a gap that needs orbitals or charges to order, or atoms to pair."], "values": {"band_gap_eV": 0.0, "band_gap_with_spin_orbit_eV": 0.0}, "structure": {"cell": {"a": 3.278, "c": 16.843}, "sites": [["Ge", "2g", 0, 0, 0.2528], ["Ta", "1c", "1/3", "2/3", 0], ["Nb", "1f", "2/3", "1/3", 0.5], ["S", "2g", 0, 0, 0.0931], ["S", "2g", 0, 0, 0.4064]], "relaxed_in": "r²SCAN", "starting_structure": "a calculated one from the Open Quantum Materials Database"}, "ground_state": {"method": "r²SCAN", "program": "dft", "energy_above_hull_meV_per_atom": 132, "band_gap_eV": 0.0, "band_gap_with_spin_orbit_eV": 0.0, "magnetic_order": "none"}, "notes_on_the_results": {"notes": ["When HSE06 is made self-consistent with spin–orbit coupling, there is still no gap."]}, "run_times": {"this_property": ["HSE06 single point with band energies (8 atoms, 128 k-points, bands at 5 k-points): 37 s on 16 vCPUs (Intel Xeon).", "HSE06 single point (8 atoms, 128 k-points): 16 s on 16 vCPUs (Intel Xeon).", "r²SCAN+SOC single point with band energies (8 atoms, 200 k-points, with a search for the band edges over many further k-points): 22 s on 16 vCPUs (Intel Xeon).", "HSE06+SOC single point with band energies (8 atoms, 128 k-points, bands at 1 k-point): 4.7 min on 16 vCPUs (Intel Xeon).", "Together these used 95 vCPU-minutes."]}}